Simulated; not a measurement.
{"formula": "C13H15NO4S", "space_group": "P2_1", "property": "Bader charges", "method": {"name": "r²SCAN+rVV10, with Bader's analysis of the density", "program": "our DFT code", "known_error": "In our tests on over 100 crystals, our DFT code's and VASP's mean charges of an element differed by 0.01 e in the median, and by about 0.3 e at most, in perchlorates, where our DFT code's match a calculation with all the electrons."}, "notes": ["Sites are numbered by element in the order of the structure's list, and are given only where an element's atoms differ by 0.05 e or more.", "A Bader charge is not an oxidation state: in a salt it's usually smaller, and in an alloy it also counts how the atoms share the space.", "Our own script averages the atoms' charges, and gives any maximum of the density on a bond between two like atoms of a non-metal or metalloid to those atoms.", "The remaining notes are on the crystal's structure and ground state.", "In a crystal of molecules, the gap in r²SCAN+rVV10 was typically 35 to 45% narrower than by G₀W₀ in our tests."], "structure": {"cell": {"a": 10.844, "b": 5.072, "c": 11.662, "beta": 99.99}, "sites": [["C", "2a", 0.0359, 0, 0.2805], ["C", "2a", 0.0526, 0.881, 0.3902], ["C", "2a", 0.0752, 0.4397, 0.8119], ["C", "2a", 0.1198, 0.1903, 0.2563], ["C", "2a", 0.1318, 0.1618, 0.8091], ["C", "2a", 0.1533, 0.9557, 0.474], ["C", "2a", 0.1581, 0.0357, 0.9294], ["C", "2a", 0.2206, 0.2659, 0.3416], ["C", "2a", 0.2375, 0.1487, 0.4515], ["C", "2a", 0.2701, 0.4679, 0.7569], ["C", "2a", 0.318, 0.9064, 0.0873], ["C", "2a", 0.3966, 0.5447, 0.3952], ["C", "2a", 0.4014, 0.6802, 0.0666], ["H", "2a", 0.0118, 0.2325, 0.589], ["H", "2a", 0.0555, 0.4919, 0.8973], ["H", "2a", 0.0666, 0.0305, 0.7549], ["H", "2a", 0.1076, 0.2829, 0.1712], ["H", "2a", 0.1678, 0.8611, 0.5588], ["H", "2a", 0.2351, 0.8418, 0.1205], ["H", "2a", 0.3032, 0.0659, 0.7462], ["H", "2a", 0.3146, 0.2053, 0.5191], ["H", "2a", 0.3494, 0.5335, 0.009], ["H", "2a", 0.368, 0.0541, 0.1454], ["H", "2a", 0.3607, 0.6257, 0.4697], ["H", "2a", 0.4377, 0.5839, 0.1493], ["H", "2a", 0.4436, 0.6985, 0.3538], ["H", "2a", 0.4629, 0.3857, 0.4248], ["H", "2a", 0.4806, 0.7481, 0.0283], ["O", "2a", 0.0743, 0.9427, 0.9728], ["O", "2a", 0.1801, 0.6111, 0.7922], ["O", "2a", 0.2782, 0.0436, 0.9767], ["O", "2a", 0.2968, 0.4524, 0.3088], ["N", "2a", 0.2421, 0.2121, 0.7583], ["S", "2a", 0.3936, 0.6141, 0.718]], "relaxed_in": "r²SCAN+rVV10", "starting_structure": "a measured one from the Crystallography Open Database"}, "values": {"mean_charges_e": {"C": 0.35, "H": 0.09, "O": -1.16, "N": -1.28, "S": 0.04}, "charges_of_unlike_sites_e": {"C1": -0.02, "C2": -0.04, "C3": 0.39, "C4": -0.03, "C5": 0.39, "C6": -0.03, "C7": 1.7, "C8": 0.53, "C9": -0.04, "C10": 0.85, "C11": 0.39, "C12": 0.44, "C13": -0.01, "H1": 0.06, "H2": 0.14, "H3": 0.1, "H4": 0.09, "H5": 0.05, "H6": 0.08, "H7": 0.49, "H8": 0.06, "H9": 0.02, "H10": 0.06, "H11": 0.05, "H12": 0.04, "H13": 0.06, "H14": 0.03, "H15": 0.03, "O1": -1.23, "O2": -1.1, "O3": -1.15, "O4": -1.16}, "mean_basin_volumes_Å3": {"C": 9.1, "H": 6.1, "O": 14.6, "N": 13.0, "S": 31.7}}, "ground_state": {"method": "r²SCAN+rVV10", "program": "our DFT code", "energy_above_hull_meV_per_atom": 208, "magnetic_order": "none"}, "run_times": {"this_property": ["Our DFT code, r²SCAN+rVV10 single point with Bader charges (68 atoms, 72 k-points): 69 s on 16 vCPUs (Intel Xeon)."]}}